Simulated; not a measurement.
{"material": "amorphous Y₆₂Sc₃₈ oxide", "family": "amorphous high-κ oxides", "design": {"base": "Y", "second": "Sc", "second_percent": 38, "third": null, "third_percent": 0, "fourth": null, "fourth_percent": 0, "nitrogen": 0}, "nominal_atomic_percent": {"O": 60.0, "Sc": 15.2, "Y": 24.8}, "method": "One cell of this glass, which learned potentials quenched from the melt and DFT then relaxed. One cell's values scatter about the glass's. Springs kept the hot anions from pairing. So fast a quench leaves more disorder than a real glass has, and the composition may really crystallise or unmix. VASP then calculated the cells in r²SCAN+rVV10 at one k-point, without spin. A cell counts as relaxed if no force is over 0.15 eV/Å. A learned potential proposes how the ions follow a strain or a field, and directions in which it slides are pinned. That can leave one cell's modulus a fifth too high. The moduli are Voigt's averages, an upper bound. Neighbours are counted within 1.32 times the cation's usual distance to its three nearest anions, and their means are over the cations. The mean bond length averages each kind of bond's median. The formation energy is from the elements' crystals and molecules, whose runs had their own cutoff and k-meshes, with no correction. The electrons' responses are plain r²SCAN's. The spectrum is of independent electrons on a finer mesh, with the empty bands raised by HSE06's shift. Tauc's line is fitted where α is 30,000 to 200,000 per cm, and no gap is given where it ends well below the cells' lowest transitions. The index is at 633 nm, from ε∞ in a finite field, with that spectrum's dispersion.", "check_against_measurements": {"summary": "Against measurements on dense films and bulk glasses of oxides and oxynitrides, this method's mean error, and its root-mean-square error in a change, were: density 1% low and 5% (45 cases); Young's modulus 18% low and 21% (29 cases); index 1% high and 3% (34 cases); dielectric constant κ 3% low and 37% (76 cases); Tauc gap 13% low and 23% (31 cases, and 1 with no value). Over amorphous materials of all sorts, they were 1% high and 2% for 50 bond lengths, and 1% high and 13% for 53 coordination numbers. No formation energy or thermal conductivity was compared.", "properties": {"density": {"bar": "met", "least_change_taken_as_resolved": "12%"}, "Young's modulus": {"bar": "missed, with an error in a change of 21% (23% among films), against a bar of 11% and 64% for predicting no change", "least_change_taken_as_resolved": "26%"}, "refractive index": {"bar": "missed, with an error in a change of 4.1% among films, against a bar of 3.5% and 19% for predicting no change", "least_change_taken_as_resolved": "7%"}, "dielectric constant κ": {"bar": "missed, with an error in a change of 37% (45% among films), against a bar of 15% and 90% for predicting no change", "least_change_taken_as_resolved": "57%"}, "Tauc gap": {"bar": "missed, with an error in a change of 23%, against a bar of 9% and 39% for predicting no change", "least_change_taken_as_resolved": "26%"}, "mean bond length": {"bar": "missed, with an error in a change of 2.7% among films, against a bar of 2% and 22% for predicting no change", "least_change_taken_as_resolved": "4%"}, "mean coordination number": {"bar": "missed, with an error in a change of 13% (15% among films), against a bar of 10% and 69% for predicting no change", "least_change_taken_as_resolved": "17%"}}}, "atoms_in_the_cell": {"O": 60, "Sc": 16, "Y": 24}, "density_g_per_cm3": 4.645, "youngs_modulus_gpa": 129.76, "mean_coordination": 5.975, "mean_bond_length_angstrom": 2.219, "formation_energy_ev_per_atom": -3.828, "static_dielectric_constant": 17.253, "refractive_index": 2.019, "tauc_gap_ev": 5.491, "bulk_modulus_gpa": 119.82, "shear_modulus_gpa": 49.17, "electronic_dielectric_constant": 3.956, "hse06_gap_between_levels_at_gamma_ev": 5.478, "failures": [], "structure_from_the_learned_potential": {"cubic_cell_side_angstrom": 11.072, "positions_angstrom": {"O": [[8.397, 2.968, 9.314], [2.664, 4.748, 6.515], [3.578, 8.04, 4.268], [5.31, 4.669, 6.549], [6.714, 7.388, 1.028], [7.942, 2.279, 3.706], [6.544, 9.047, 9.844], [3.024, 5.278, 3.847], [11.031, 2.389, 8.677], [4.987, 2.313, 4.052], [1.182, 8.87, 10.26], [1.892, 2.727, 3.202], [11.015, 5.381, 6.409], [3.457, 10.211, 6.998], [6.043, 7.437, 6.65], [6.327, 8.284, 4.022], [9.192, 8.022, 8.957], [3.677, 9.847, 9.769], [3.489, 8.889, 1.702], [5.901, 10.926, 4.308], [0.72, 10.044, 5.39], [6.159, 10.528, 7.082], [10.367, 3.195, 0.406], [10.144, 5.397, 8.968], [1.025, 6.382, 1.115], [8.686, 9.386, 0.554], [8.177, 5.477, 6.858], [5.5, 2.055, 6.827], [6.031, 10.225, 1.569], [7.34, 5.564, 10.089], [8.284, 2.579, 6.351], [8.193, 1.203, 0.952], [5.594, 3.172, 1.439], [0.648, 6.777, 3.843], [4.996, 4.008, 9.21], [6.228, 5.249, 3.99], [4.732, 6.983, 9.388], [4.31, 6.124, 1.231], [10.509, 1.415, 3.163], [3.257, 10.707, 4.267], [8.841, 0.026, 6.422], [5.993, 1.065, 9.916], [9.06, 8.212, 6.053], [0.815, 10.774, 8.213], [2.776, 1.81, 6.077], [3.004, 7.637, 6.956], [0.169, 0.573, 0.264], [2.972, 0.892, 0.635], [8.755, 0.106, 9.278], [1.862, 5.874, 9.318], [2.801, 3.754, 0.722], [8.845, 10.131, 3.702], [8.023, 4.147, 1.181], [8.934, 7.144, 3.323], [0.47, 9.537, 2.424], [2.971, 2.019, 8.76], [0.438, 7.921, 7.764], [9.503, 6.492, 0.439], [0.03, 2.268, 5.817], [10.385, 4.346, 3.16]], "Sc": [[7.335, 10.688, 10.787], [9.702, 6.753, 7.446], [9.255, 2.956, 2.216], [1.602, 6.181, 7.439], [9.143, 4.682, 10.566], [4.676, 9.509, 3.316], [9.907, 1.631, 10.123], [3.936, 0.803, 9.999], [3.959, 3.279, 7.368], [2.549, 9.209, 5.549], [4.508, 0.633, 5.721], [2.006, 9.235, 8.514], [9.359, 1.414, 5.005], [1.379, 1.503, 7.621], [8.03, 7.627, 10.511], [10.442, 6.126, 2.292]], "Y": [[6.543, 3.11, 10.57], [9.917, 10.857, 1.801], [10.547, 8.637, 4.296], [6.511, 3.346, 5.236], [1.867, 10.076, 0.771], [7.563, 6.635, 5.074], [5.054, 8.89, 8.015], [9.824, 3.717, 7.425], [6.238, 5.721, 8.226], [0.21, 6.986, 10.245], [2.534, 6.997, 2.523], [1.44, 0.985, 4.417], [3.526, 5.197, 10.425], [7.657, 8.735, 2.387], [7.336, 1.162, 7.833], [3.808, 3.624, 2.684], [9.962, 9.81, 7.853], [7.34, 9.74, 5.487], [1.277, 2.404, 1.067], [6.34, 1.25, 2.573], [4.186, 6.238, 5.501], [4.904, 8.263, 0.127], [1.025, 4.48, 4.652], [6.398, 5.427, 1.826]]}}, "structure_relaxed_by_dft": {"cubic_cell_side_angstrom": 11.087, "positions_angstrom": {"O": [[8.41, 2.964, 9.326], [2.676, 4.76, 6.517], [3.597, 8.055, 4.276], [5.321, 4.669, 6.552], [6.722, 7.409, 1.033], [7.953, 2.27, 3.709], [6.554, 9.059, 9.86], [3.03, 5.288, 3.851], [11.039, 2.371, 8.689], [4.999, 2.319, 4.041], [1.204, 8.866, 10.272], [1.9, 2.736, 3.218], [11.036, 5.396, 6.427], [3.462, 10.233, 6.993], [6.054, 7.444, 6.658], [6.335, 8.297, 4.04], [9.215, 8.027, 8.975], [3.682, 9.872, 9.775], [3.489, 8.902, 1.702], [5.906, 10.938, 4.32], [0.72, 10.061, 5.419], [6.154, 10.547, 7.096], [10.364, 3.19, 0.399], [10.143, 5.396, 8.986], [1.022, 6.433, 1.123], [8.695, 9.396, 0.568], [8.189, 5.485, 6.87], [5.514, 2.052, 6.822], [6.038, 10.24, 1.565], [7.32, 5.56, 10.138], [8.3, 2.582, 6.355], [8.213, 1.195, 0.954], [5.597, 3.177, 1.425], [0.653, 6.804, 3.854], [5.0, 4.011, 9.206], [6.257, 5.252, 3.979], [4.741, 6.992, 9.392], [4.319, 6.14, 1.222], [10.533, 1.422, 3.166], [3.256, 10.72, 4.272], [8.848, 0.027, 6.436], [6.002, 1.066, 9.934], [9.073, 8.224, 6.063], [0.819, 10.779, 8.229], [2.79, 1.811, 6.087], [3.012, 7.657, 6.96], [0.165, 0.571, 0.267], [2.967, 0.907, 0.643], [8.76, 0.094, 9.298], [1.866, 5.877, 9.324], [2.772, 3.79, 0.732], [8.852, 10.152, 3.709], [8.027, 4.126, 1.182], [8.948, 7.177, 3.328], [0.476, 9.577, 2.447], [2.989, 2.001, 8.767], [0.443, 7.925, 7.778], [9.51, 6.49, 0.445], [0.035, 2.273, 5.828], [10.413, 4.359, 3.139]], "Sc": [[7.334, 10.71, 10.801], [9.722, 6.758, 7.453], [9.267, 2.957, 2.222], [1.621, 6.195, 7.44], [9.144, 4.676, 10.585], [4.674, 9.532, 3.32], [9.92, 1.618, 10.136], [3.947, 0.801, 10.023], [3.966, 3.273, 7.36], [2.55, 9.221, 5.547], [4.517, 0.6, 5.761], [2.003, 9.241, 8.517], [9.377, 1.417, 5.02], [1.388, 1.492, 7.641], [8.055, 7.656, 10.543], [10.46, 6.157, 2.302]], "Y": [[6.552, 3.118, 10.575], [9.923, 10.875, 1.808], [10.559, 8.662, 4.305], [6.523, 3.348, 5.232], [1.864, 10.095, 0.77], [7.576, 6.649, 5.079], [5.057, 8.899, 8.033], [9.844, 3.72, 7.441], [6.251, 5.725, 8.235], [0.214, 6.985, 10.253], [2.546, 7.007, 2.528], [1.445, 0.996, 4.432], [3.533, 5.195, 10.427], [7.655, 8.752, 2.399], [7.348, 1.166, 7.844], [3.812, 3.63, 2.681], [9.977, 9.821, 7.866], [7.343, 9.754, 5.501], [1.264, 2.418, 1.085], [6.344, 1.259, 2.576], [4.202, 6.251, 5.506], [4.909, 8.269, 0.129], [1.035, 4.495, 4.659], [6.418, 5.438, 1.804]]}}, "run_times": ["melt and quench on the learned potential PET-MAD-S 1.6 (with VASP's single points, to correct its pressure), 6 runs (100 atoms): 7,467 to 12,871 s each on 4 vCPUs (AMD EPYC, Intel Xeon).", "r²SCAN+rVV10 relaxation in VASP, 6 runs (100 atoms): 465 to 2,343 s each on 16 vCPUs (AMD EPYC, Intel Xeon).", "r²SCAN response to a field in VASP, 4 runs (100 atoms): 1,299 to 4,365 s each on 16 vCPUs (AMD EPYC, Intel Xeon).", "r²SCAN+rVV10 force constants in VASP, 4 runs (100 atoms): 699 to 1,266 s each on 16 vCPUs (AMD EPYC).", "r²SCAN+rVV10 elastic constants in VASP, 6 runs (100 atoms): 940 to 3,352 s each on 16 vCPUs (AMD EPYC).", "HSE06 levels in VASP, 4 runs (100 atoms): 305 to 575 s each on 16 vCPUs (Intel Xeon).", "r²SCAN optical spectrum in VASP, 4 runs (100 atoms): 735 to 1,351 s each on 16 vCPUs (AMD EPYC, Intel Xeon)."]}